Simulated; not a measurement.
{"formula": "C14H18Cu2N2O14", "space_group": "P-1", "property": "surface energy and band edges", "of": {"face": "(0 1 0)", "terminations": ["H (out of HO), with CH (out of CuCHO) at 0.97 Å, 2 H at 1.19 Å, C at 1.52 Å, HO2N at 1.71 Å, 2 H at 2.27 Å, ON (out of HO2N) at 2.82 Å, C at 3.02 Å, half a plane of H at 3.39 Å and CuCHO at 3.55 Å beneath it as cut", "half a plane of H, with HO (out of HO2N) at 0.48 Å, CuO (out of CuCHO) at 2.32 Å, O at 2.94 Å, HO at 3.16 Å, O (out of HO) at 3.35 Å and 2 C at 3.51 Å beneath it as cut"]}, "method": {"name": "r²SCAN+rVV10 on a slab, with HSE06 for the band edges that are marked so", "program": "dft", "known_error": "Magnets with a gap are untested, and on ten faces of other crystals ionisation energies were on average 0.8 eV too low in r²SCAN and 0.4 eV off in HSE06, and up to 1.7 and 1.1 too low."}, "notes": ["The slab was started in the crystal's magnetic order, and no other was tried at the face.", "Layers, chains or molecules can stay where the learned potential left them, with forces under the limit, so the outer atoms' moves are unsure.", "The moments are sizes, for each element's outermost atoms, however deep those lie. Each is within a sphere whose radius is about 0.4 of its atom's shortest bond, so a change in that bond at the face changes the value by that alone.", "The cut isn't flat, but goes round some atoms.", "The cut breaks 1.6 N–Cu (1.96 Å) bonds per nm², besides 7.9 H···O (1.74 to 1.97 Å) hydrogen bonds, for the two new faces together.", "The slab's two sides differ, so its energy and stress are their means, and any pair of numbers is in the order of the terminations.", "The slab's atoms weren't shaken in DFT, so any distortion that orders the orbitals at the face may have been missed. In our tests with a U on six faces whose ions have a choice of orbitals, shaking lowered two surface energies, by 12 and 23%.", "The slab is bare and stoichiometric. A learned potential (PET-OMat) chose its cut and starting positions, from which r²SCAN+rVV10 relaxed it, with its middle held. A reconstruction may have been missed.", "The remaining notes are on the crystal's structure and ground state.", "r²SCAN binds monovalent Cu in oxides too weakly against divalent Cu and the metal, by about 0.1 eV for each Cu atom in our test against measurement. So it makes Cu₂O unstable against CuO and Cu, though the real one is stable.", "Without a U, the gap in r²SCAN+rVV10 of a compound with moments on an open d shell can be several times too narrow.", "r²SCAN+rVV10 can choose the wrong magnetic order, or give one to a crystal that really has none."], "caution": "Some of these results are doubtful; see the notes after them.", "values": {"mean_surface_energy_J_per_m2": 0.3, "ionisation_energy_eV": [5.4, 6.4], "electron_affinity_eV": [3.93, 4.93], "ionisation_energy_hse06_eV": [6.67, 7.63], "electron_affinity_hse06_eV": [2.95, 3.91], "mean_tensile_surface_stress_averaged_over_directions_N_per_m": 0.1, "outer_atoms_move_out_from_slab_middle_A": [{"H": -0.1}, {"H": -3.2}], "moment_within_spheres_of_topmost_atoms_μB": [{"Cu": 0.68}, {"Cu": 0.68}], "their_moment_within_spheres_in_the_crystal_μB": [{"Cu": 0.68}, {"Cu": 0.68}]}, "structure": {"cell": {"a": 7.175, "b": 8.08, "c": 9.041, "alpha": 72.38, "beta": 78.34, "gamma": 66.54}, "sites": [["N", "2i", 0.0986, 0.0697, 0.0668], ["H", "2i", -0.005, 0.3162, 0.8967], ["H", "2i", 0.1833, 0.8143, 0.2277], ["H", "2i", 0.164, 0.4936, 0.4839], ["H", "2i", 0.173, -0.0031, 0.6091], ["H", "2i", 0.2398, 0.156, 0.4986], ["H", "2i", 0.2846, 0.3826, 0.9181], ["H", "2i", 0.4729, 0.2929, 0.0271], ["H", "2i", 0.4353, 0.0739, 0.6952], ["H", "2i", 0.4765, 0.146, 0.8247], ["Cu", "2i", 0.2159, 0.1738, 0.1781], ["C", "2i", 0.0032, 0.8248, 0.0577], ["C", "2i", 0.1021, 0.8958, 0.1253], ["C", "2i", 0.1468, 0.6521, 0.7054], ["C", "2i", 0.3113, 0.4967, 0.4916], ["C", "2i", 0.3329, 0.5757, 0.6008], ["C", "2i", 0.4497, 0.3382, 0.2726], ["C", "2i", 0.4766, 0.4206, 0.3906], ["O", "2i", 0.0311, 0.8202, 0.6582], ["O", "2i", 0.1024, 0.5458, 0.828], ["O", "2i", 0.2363, 0.0842, 0.6064], ["O", "2i", 0.2905, 0.2945, 0.3001], ["O", "2i", 0.381, 0.2631, 0.9779], ["O", "2i", 0.4227, 0.6798, 0.843], ["O", "2i", 0.4568, 0.9164, 0.2595]], "relaxed_in": "r²SCAN+rVV10", "starting_structure": "a measured one from the Crystallography Open Database", "slab": {"atoms": 150, "thickness_A": 21.5, "surface_cell": {"a": 7.17, "b": 9.04, "gamma": 101.7}}}, "ground_state": {"method": "r²SCAN+rVV10", "program": "dft", "energy_above_hull_meV_per_atom": 152, "magnetic_order": "antiferromagnetic"}, "notes_on_the_results": {"notes": ["Relaxing forms new H–O bonds of 0.98 Å.", "It moves H atoms by up to 4.3 Å, so the values are of a face that has rearranged, and may no longer end as it was cut.", "Another cut of this face, which the learned potential puts about as low or lower, wasn't calculated to the end or failed a check."]}, "run_times": {"this_property": ["The learned potential PET-OMat, first guess at the structure, which DFT may not use (50 atoms): 27 s on 4 vCPUs (AMD EPYC).", "The learned potential PET-OMat, screening and relaxations of candidate slabs, 6 runs: from 8 s (at most 96 atoms) to 28 min (at most 200 atoms, 14 faces) on 16 vCPUs (AMD EPYC), summing to 47 min.", "r²SCAN+rVV10 relaxation in a fixed cell, 10 runs (spin-polarised, cell with vacuum): from 1.9 min (100 atoms, 6 k-points, 10 steps) to 13 min (250 atoms, 4 k-points, 23 steps) on 16 vCPUs (AMD EPYC), summing to 63 min.", "r²SCAN+rVV10 single point, 19 runs (spin-polarised): from 26 s (50 atoms, 30 k-points) to 7.5 min (250 atoms, 12 k-points, cell with vacuum) on 16 vCPUs (AMD EPYC), summing to 40 min.", "r²SCAN+rVV10 single point with band energies, 6 runs (spin-polarised): from 19 s (50 atoms, 18 k-points, bands at 1 k-point) to 11 min (250 atoms, 12 k-points, bands at 14 k-points, cell with vacuum) on 16 vCPUs (AMD EPYC), summing to 34 min.", "HSE06 single point with band energies (50 atoms, 18 k-points, bands at 1 k-point, spin-polarised): 79 s on 16 vCPUs (AMD EPYC).", "HSE06 single point, 3 runs (spin-polarised, cell with vacuum): from 2.5 min (100 atoms, 4 k-points) to 4.0 min (150 atoms, 2 k-points) on 16 vCPUs (AMD EPYC), summing to 9.3 min.", "Together these used 52 vCPU-hours.", "These runs were for 5 cuts of its faces together."]}}